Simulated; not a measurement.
{"formula": "Zr5BBi3", "space_group": "P6_3/mcm", "property": "Bader charges", "method": {"name": "r²SCAN, with Bader's analysis of the density", "program": "our DFT code", "known_error": "In our tests on over 100 crystals, our DFT code's and VASP's mean charges of an element differed by 0.01 e in the median, and by about 0.3 e at most, in perchlorates, where our DFT code's match a calculation with all the electrons."}, "notes": ["Sites are numbered by element in the order of the structure's list, and are given only where an element's atoms differ by 0.05 e or more.", "A Bader charge is not an oxidation state: in a salt it's usually smaller, and in an alloy it also counts how the atoms share the space.", "Our own script averages the atoms' charges, and gives any maximum of the density on a bond between two like atoms of a non-metal or metalloid to those atoms.", "Electrons between the atoms, as in an electride, count as an atom's unless the density has a maximum there.", "The values leave out spin–orbit coupling."], "values": {"mean_charges_e": {"Zr": 1.21, "B": -1.82, "Bi": -1.42}, "charges_of_unlike_sites_e": {"Zr1": 0.94, "Zr2": 1.4}, "mean_basin_volumes_Å3": {"Zr": 16.5, "B": 16.0, "Bi": 31.0}}, "structure": {"cell": {"a": 8.677, "c": 5.877}, "sites": [["Zr", "4d", "1/3", "2/3", 0], ["Zr", "6g", 0.2267, 0, 0.25], ["B", "2b", 0, 0, 0], ["Bi", "6g", 0.6013, 0, 0.25]], "relaxed_in": "r²SCAN", "starting_structure": "a calculated one from the Alexandria database"}, "ground_state": {"method": "r²SCAN", "program": "our DFT code", "energy_above_hull_meV_per_atom": 0, "magnetic_order": "none"}, "run_times": {"this_property": ["Our DFT code, r²SCAN single point with Bader charges (18 atoms, 324 k-points): 20 s on 16 vCPUs (AMD EPYC)."]}}